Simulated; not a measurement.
{"formula": "Ba2Cu3O4Cl2", "space_group": "I4/mmm", "property": "relaxed structure and ground state", "method": {"name": "PBE+D3", "program": "dft", "in_general": "The crystal is relaxed with density functional theory in a plane-wave PAW code, using PBE+D3, with spin. That is PBE, a GGA functional, with the D3(BJ) correction for dispersion forces. DFT starts from a learned potential's guess (PET-MAD or PET-OMat) where that lies near the starting structure, and from the starting structure too where the guess goes far. A few collinear magnetic orders are tried wherever a moment survives, and the relaxation keeps the starting symmetry unless such an order lowers it. All this is at 0 K, for perfectly ordered crystals, without zero-point energy, spin–orbit coupling or a Hubbard U.", "caveats": ["The ground state's runs didn't search the filling of the open d or f shell, so a state of lower energy, perhaps with a gap, may have been missed."]}, "values": {"volume_Å3_per_atom": 19.18, "density_g_per_cm3": 4.72, "formation_energy_eV_per_atom": -1.552, "band_gap_eV": 0.0, "magnetic_order": "ferromagnetic", "net_spin_moment_μB_per_formula_unit": 0.71, "largest_atomic_spin_moment_μB": 0.42}, "structure": {"cell": {"a": 5.531, "c": 13.795}, "sites": [["Ba", "4e", 0, 0, 0.3594], ["Cu", "2a", 0, 0, 0], ["Cu", "4c", 0, 0.5, 0], ["O", "8h", 0.2451, 0.2451, 0], ["Cl", "4d", 0, 0.5, 0.25]], "relaxed_in": "PBE+D3", "starting_structure": "a measured one from the Crystallography Open Database", "before_relaxation": {"space_group": "I4/mmm", "cell": {"a": 5.517, "c": 13.808}, "sites": [["Ba", "4e", 0, 0, 0.36], ["Cu", "2a", 0, 0, 0], ["Cu", "4c", 0, 0.5, 0], ["O", "8h", 0.25, 0.25, 0], ["Cl", "4d", 0, 0.5, 0.25]]}}, "measured": ["Measured at an unlisted temperature: a = 5.517 Å and c = 13.808 Å (Kipka and Müller-Buschbaum, Zeitschrift für anorganische und allgemeine Chemie, 1976; COD 2002172). The relaxed volume is 0.4% larger. In the measured cell, the relaxed fractional coordinates put every atom within 0.04 Å of its measured place."], "notes_on_the_results": {"notes": ["Relaxed Ba₂Cu₃O₄Cl₂: space group I4/mmm, 11 atoms in the primitive cell, 19.18 Å³ per atom, 4.72 g/cm³", "Neighbours: Ba has 4 O at 2.78 Å and 4 Cl at 3.15 Å. Cu1 has 4 O at 1.92 Å [CuO₄ square]. Cu2 has 4 O at 1.96 Å [CuO₄ square]. O has 3 Cu (1 at 1.92 and 2 at 1.96 Å) and 2 Ba at 2.78 Å. Cl has 4 Ba at 3.15 Å. The shortest Cu–Cu distance is 2.77 Å, Ba–Cu 3.38 Å and Ba–Ba 3.88 Å.", "Formation energy: −1.552 eV per atom, from bcc Ba (space group Im-3m), fcc Cu (space group Fm-3m), O₂ molecules and Cl₂ molecules.", "Magnetism: undecided, since the lowest states are too close to rank with confidence. One has opposed spins and no net moment, and the results here are for another, which is ferromagnetic, with a net moment of 0.71 μB per formula unit (μ₀M = 0.039 T). The moments within atomic spheres, whose radii are about 0.4 of each atom's shortest bond and so grow with it, are Cu1 0.42, O 0.06 μB.", "This is the lowest state found from nine collinear starts. On the structure relaxed from parallel spins, rougher runs with fewer k-points give the states these energies in meV per magnetic atom, by the share of Cu1–Cu1 pairs that are opposed: parallel (0.2 to 0.4 μB on only 2/3 of the Cu), −1.2; this order, −0.1; parallel, 0; all at 5.53 Å, +19.2. With each relaxed and with the full k-points, the best other state lies within 0.1 meV per magnetic atom of it. The list leaves out the state without moments, which lies at +48. The atoms that count as magnetic here are 1/3 of the Cu.", "Band gap (PBE+D3): none, so it is a metal. Its electrons could fill whole bands, but these overlap the next by at least 0.89 eV. The density of states at the Fermi level, averaged over about 0.1 eV, is 0.23 per eV per atom. Its spin polarisation is 43%, in favour of the majority spin."]}, "run_times": {"this_calculation": ["PBE+D3 single point, 12 runs: from 5 s (11 atoms, 147 k-points, light settings) to 27 s (22 atoms, 64 k-points, spin-polarised, light settings) on 4 vCPUs (AMD EPYC), summing to 3.1 min.", "PBE+D3 single point, 2 runs (spin-polarised): 18 s (11 atoms, 512 k-points) and 28 s (22 atoms, 256 k-points) on 16 vCPUs.", "PBE+D3 relaxation, 3 runs (spin-polarised): from 12 s (11 atoms, 200 k-points, 6 steps) to 36 s (22 atoms, 256 k-points, 4 steps) on 16 vCPUs (AMD EPYC), summing to 61 s.", "PBE+D3 single point with band energies (11 atoms, 512 k-points, bands at 111 k-points, spin-polarised): 32 s on 16 vCPUs (Intel Xeon).", "s-dftd3, D3 dispersion energies at several volumes (11 atoms): 1 s on 4 vCPUs (Intel Xeon).", "Together these used 50 vCPU-minutes."]}}